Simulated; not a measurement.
{"formula": "Zr6ON", "space_group": "R32", "property": "orbital make-up of the electronic states", "method": {"name": "r²SCAN, with Löwdin's projections of the states", "program": "our DFT code", "known_error": "In our tests on 61 crystals, our DFT code and VASP agreed within 0.05 eV on a centre and 1 point on a share nine times in ten, but another choice of orbitals often changes a share by 10 to 60% of itself, and typically moves a centre by 0.1 eV, or by 0.3 for an early metal's d and 0.7 for a metal's p."}, "notes": ["Our DFT code projects the states on free atoms' orbitals, made orthogonal by Löwdin's method, and our own script averages over energy, so counts and shares are approximate.", "A shell's centre is the mean energy of the middle 80% of its filled states, over all its element's atoms, and its marks are the means around their 10% and 90% points. Its count includes its share of the bonds, so a formally empty shell has one too.", "What a shell has below the lowest energy that is counted, as in the 2s bands of N, O and F, is left out, so its count can be short.", "Energies are from the Fermi level, and states are counted down to −12 eV. A shell may have gaps between its marks, so its centre is a mean and needn't be a level. Weight in a distant band can pull a mark far out, and the centre too.", "Densities of states are of both spins, and are converged to about 5%, except beside narrow peaks and in dips. Those at the Fermi level are averaged over about 0.1 eV, so beside a steep edge they take in its tail.", "The rest of the states lies in shells that aren't named, such as most elements' outer s, or in no orbital, as between the atoms. Most metals' empty p shells aren't projected on, so their neighbours' counts and shares take in part of that weight."], "structure": {"cell": {"a": 5.656, "c": 31.4}, "sites": [["Zr", "9d", 0.3411, 0, 0], ["Zr", "9e", 0.3487, 0, 0.5], ["Zr", "18f", 0.0031, 0.6561, 0.9164], ["O", "6c", 0, 0, 0.3746], ["N", "6c", 0, 0, 0.2087]], "relaxed_in": "r²SCAN", "starting_structure": "a calculated one, made by putting other elements into a structure from the Materials Project or the Crystallography Open Database and relaxing it with the learned potential PET-OMat"}, "values": {"filled_shells": {"Zr 4d": {"electrons_per_atom": 2.9, "centre_eV": -1.58, "lower_mark_eV": -5.1, "upper_mark_eV": -0.3}, "O 2p": {"electrons_per_atom": 4.8, "centre_eV": -6.93, "lower_mark_eV": -7.3, "upper_mark_eV": -5.6}, "N 2p": {"electrons_per_atom": 4.1, "centre_eV": -4.75, "lower_mark_eV": -5.3, "upper_mark_eV": -3.1}}, "states_at_the_fermi_level_per_eV_per_atom": 0.72, "mean_states_per_eV_per_atom_in_ranges_from_the_fermi_level": {"−1.5 to 0 eV": 0.97, "−0.3 to 0 eV": 0.8, "0 to 0.3 eV": 0.45, "0 to 1.5 eV": 0.69}, "shares_at_the_fermi_level_percent": {"Zr 4d": 89, "N 2p": 1, "O 2p": 1, "the rest": 9}, "states_at_the_fermi_level_per_eV_per_atom_of_its_element": {"Zr 4d": 0.86, "O 2p": 0.042, "N 2p": 0.084}}, "ground_state": {"method": "r²SCAN", "program": "our DFT code", "energy_above_hull_meV_per_atom": 6, "magnetic_order": "none"}, "notes_on_the_results": {"notes": ["Within 1.5 eV of the Fermi level the density of states, per eV and atom and averaged over about 0.1 eV, is highest (1.22) at −1.45 eV. It stays above half of that from −2.23 to +0.08 eV. Within 1.5 eV of the Fermi level it is lowest (0.37) at +0.25 eV.", "The remaining notes are on the crystal's structure and ground state.", "The crystal lies 6 meV per atom above another structure of this formula, one from Alexandria in space group P-31c."]}, "run_times": {"this_property": ["Our DFT code, r²SCAN single point with density of states (16 atoms, 8×8×8 k-mesh, 14×14×14 k-mesh for the density of states): 1.7 min on 16 vCPUs (AMD EPYC)."]}}